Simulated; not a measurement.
{"formula": "C4H7LiO2", "space_group": "P2_1/c", "property": "band gap under pressure", "method": {"name": "r²SCAN+rVV10, from cells of slightly less and more volume with the shape and atoms relaxed, at 0 K", "program": "dft", "known_error": "In our tests of r²SCAN on nine mostly stiff crystals without moments, the gap's dE/d ln V was on average 1.0 eV from the measured one and its dE/dP 7 meV per GPa, though a soft crystal's error per GPa can be many times that."}, "notes": ["Its molecules, chains or layers are only weakly bound to one another, so the modulus, and any slope per GPa, is rough.", "The remaining notes are on the crystal's structure and ground state.", "The gap in r²SCAN+rVV10 is typically 20 to 30% too narrow, by our tests."], "caution": "Some of these results are doubtful; see the notes after them.", "structure": {"cell": {"a": 11.59, "b": 4.889, "c": 8.595, "beta": 86.86}, "sites": [["Li", "4e", 0.0013, 0.0983, 0.3558], ["H", "4e", 0.1633, 0.139, 0.1189], ["H", "4e", 0.2428, 0.2296, 0.9494], ["H", "4e", 0.272, 0.7981, 0.6371], ["H", "4e", 0.3505, 0.7248, 0.462], ["H", "4e", 0.3537, 0.1227, 0.2592], ["H", "4e", 0.4304, 0.2018, 0.0822], ["H", "4e", 0.4668, 0.5932, 0.6874], ["C", "4e", 0.1207, 0.5891, 0.422], ["C", "4e", 0.2097, 0.0528, 0.0153], ["C", "4e", 0.3075, 0.6301, 0.5653], ["C", "4e", 0.3947, 0.0333, 0.1534], ["O", "4e", 0.0713, 0.048, 0.8195], ["O", "4e", 0.0971, 0.6638, 0.9514]], "relaxed_in": "r²SCAN+rVV10", "starting_structure": "one from the Crystallography Open Database, whose cell is measured, but whose atoms' places may be assumed or poorly refined"}, "values": {"gap_slope_with_pressure_meV_per_GPa": 25.7, "gap_slope_with_log_volume_eV": -0.32, "least_direct_gap_slope_with_log_volume_eV": -0.34, "hydrostatic_bulk_modulus_GPa": 12.5}, "ground_state": {"method": "r²SCAN+rVV10", "program": "dft", "energy_above_hull_meV_per_atom": 56, "band_gap_eV": 5.62, "magnetic_order": "none"}, "notes_on_the_results": {"notes": ["With 2% less and more volume (steps of 0.02 in ln V), and the shape and atoms relaxed, the pressure changes by +0.27 and −0.23 GPa, which is a bulk modulus of 12.5 GPa. Each 1% of volume changes a by 0.35%, b by 0.16% and c by 0.48%, and the angles too.", "The r²SCAN+rVV10 gap changes by +7 meV when squeezed and by −6 meV when stretched, so dE/d ln V is −0.32 eV and dE/dP is 25.7 meV per GPa.", "The gap stays direct, so the least direct gap has nearly the same slope.", "A slope of under 1 eV in the volume is within the method's error, so even its sign is unsure.", "The remaining notes are on the crystal's structure and ground state.", "Its volume ends 9% smaller than in the measured structure from which it began. The calculation leaves out thermal and zero-point expansion."]}, "run_times": {"this_property": ["r²SCAN+rVV10 relaxation in a fixed cell, 9 runs (56 atoms, 96 k-points): from 17 s (1 step) to 46 s (8 steps) on 16 vCPUs (AMD EPYC), summing to 4.5 min.", "r²SCAN+rVV10 single point with band energies, 3 runs (56 atoms, 24 k-points): from 8 s (bands at 29 k-points) to 11 s (bands at 40 k-points) on 16 vCPUs (AMD EPYC), summing to 28 s.", "Together these used 80 vCPU-minutes."]}}